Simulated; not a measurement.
{"formula": "AlH2P3O10·2H2O", "space_group": "P2/c", "property": "shifts of the vibrations at Γ with pressure", "method": {"name": "harmonic modes at Γ, from force constants by displacements in r²SCAN+rVV10, in cells with 2% less and more volume, with the shape and atoms relaxed", "program": "The DFT code, with our own scripts for the modes and their slopes", "known_error": "In our tests on 14 insulators without moments, half of 62 measured slopes, all under 10 cm⁻¹ per GPa, were met within 0.4, and nine in ten within 1.1."}, "notes": ["A Grüneisen parameter is −d ln ν/d ln V, and a slope is that times the frequency over the bulk modulus, both at zero pressure and 0 K.", "In our tests, two codes' Grüneisen parameters differed by up to 0.15 for lines above 170 cm⁻¹, and mostly by up to 0.4 for those from 90 to 150, and none under 90 was compared. For a line near 90 cm⁻¹ that pressure softens fast, they were −5.9 and −4.4.", "Polar modes are taken at their transverse frequencies.", "The cell's angles change too, so the axes' changes needn't add up to the volume's.", "Wavevectors q are in the reciprocal axes of the conventional cell.", "The remaining notes are on the crystal's structure and ground state.", "A real form can lie above another if it is made at high pressure or temperature. DFT can also misrank two forms, as r²SCAN puts rutile above anatase, and hcp Co above bcc.", "The gap in r²SCAN+rVV10 is typically 20 to 30% too narrow, by our tests."], "caution": "Some of these results are doubtful; see the notes after them.", "structure": {"cell": {"a": 7.781, "b": 4.854, "c": 11.622, "beta": 96.88}, "sites": [["Al", "2a", 0, 0, 0], ["H", "4g", 0.2995, 0.0876, 0.3762], ["H", "4g", 0.4946, 0.3707, 0.1339], ["H", "4g", 0.4755, 0.0565, 0.8627], ["P", "2e", 0, 0.759, 0.25], ["P", "4g", 0.2244, 0.4949, 0.0968], ["O", "4g", 0.0711, 0.0807, 0.8548], ["O", "4g", 0.1487, 0.4381, 0.718], ["O", "4g", 0.1429, 0.3091, 0.5062], ["O", "4g", 0.1917, 0.1953, 0.0723], ["O", "4g", 0.4206, 0.4493, 0.623], ["O", "4g", 0.4107, 0.1131, 0.3481]], "relaxed_in": "r²SCAN+rVV10", "starting_structure": "a measured one from the Crystallography Open Database"}, "values": {"highest_mode_slope_cm-1_per_GPa": -21.4, "highest_mode_gruneisen_parameter": -0.2, "least_gruneisen_parameter_of_modes_from_50_cm-1": null, "modes": [{"frequency_cm-1": 55, "symmetry": "Bg", "allowed_in": "Raman", "gruneisen_parameter": 0.8, "slope_cm-1_per_GPa": 1.3, "kinetic_energy_and_motion": "O 91%; bends H₂P₃O₁₀ groups"}, {"frequency_cm-1": 66, "symmetry": "Bg", "allowed_in": "Raman", "gruneisen_parameter": 2.6, "slope_cm-1_per_GPa": 5.0, "kinetic_energy_and_motion": "O 75%, P 22%"}, {"frequency_cm-1": 66, "symmetry": "Bu", "allowed_in": "infrared", "gruneisen_parameter": 0.7, "slope_cm-1_per_GPa": 1.4, "kinetic_energy_and_motion": "O 89%; bends H₂P₃O₁₀ groups"}, {"frequency_cm-1": 79, "symmetry": "Au", "allowed_in": "infrared", "gruneisen_parameter": 2.7, "slope_cm-1_per_GPa": 6.2, "kinetic_energy_and_motion": "O 74%"}, {"frequency_cm-1": 83, "symmetry": "Bg", "allowed_in": "Raman", "gruneisen_parameter": 1.9, "slope_cm-1_per_GPa": 4.6, "kinetic_energy_and_motion": "O 89%; shifts H₂O groups"}, {"frequency_cm-1": 92, "symmetry": "Bu", "allowed_in": "infrared", "gruneisen_parameter": 0.3, "slope_cm-1_per_GPa": 0.9, "kinetic_energy_and_motion": "O 79%"}, {"frequency_cm-1": 94, "symmetry": "Bu", "allowed_in": "infrared", "gruneisen_parameter": 3.1, "slope_cm-1_per_GPa": 8.5, "kinetic_energy_and_motion": "O 79%; shifts H₂O groups"}, {"frequency_cm-1": 95, "symmetry": "Ag", "allowed_in": "Raman", "gruneisen_parameter": 2.2, "slope_cm-1_per_GPa": 6.3, "kinetic_energy_and_motion": "O 90%; shifts H₂O groups"}, {"frequency_cm-1": 112, "symmetry": "Au", "allowed_in": "infrared", "gruneisen_parameter": 2.3, "slope_cm-1_per_GPa": 7.7, "kinetic_energy_and_motion": "O 82%; shifts H₂O groups"}, {"frequency_cm-1": 115, "symmetry": "Bg", "allowed_in": "Raman", "gruneisen_parameter": 2.0, "slope_cm-1_per_GPa": 6.8, "kinetic_energy_and_motion": "O 87%; shifts H₂O groups"}, {"frequency_cm-1": 132, "symmetry": "Ag", "allowed_in": "Raman", "gruneisen_parameter": 1.5, "slope_cm-1_per_GPa": 5.8, "kinetic_energy_and_motion": "O 89%; shifts H₂O groups"}, {"frequency_cm-1": 134, "symmetry": "Bu", "allowed_in": "infrared", "gruneisen_parameter": 2.8, "slope_cm-1_per_GPa": 11.1, "kinetic_energy_and_motion": "O 74%"}, {"frequency_cm-1": 151, "symmetry": "Ag", "allowed_in": "Raman", "gruneisen_parameter": 1.4, "slope_cm-1_per_GPa": 6.2, "kinetic_energy_and_motion": "O 67%, P 33%"}, {"frequency_cm-1": 156, "symmetry": "Au", "allowed_in": "infrared", "gruneisen_parameter": 1.9, "slope_cm-1_per_GPa": 8.9, "kinetic_energy_and_motion": "O 85%; shifts H₂O groups"}, {"frequency_cm-1": 157, "symmetry": "Bg", "allowed_in": "Raman", "gruneisen_parameter": 1.9, "slope_cm-1_per_GPa": 8.9, "kinetic_energy_and_motion": "O 76%, P 20%"}, {"frequency_cm-1": 181, "symmetry": "Bu", "allowed_in": "infrared", "gruneisen_parameter": 0.45, "slope_cm-1_per_GPa": 2.4, "kinetic_energy_and_motion": "O 88%; bends H₂P₃O₁₀ groups"}, {"frequency_cm-1": 190, "symmetry": "Bg", "allowed_in": "Raman", "gruneisen_parameter": 1.7, "slope_cm-1_per_GPa": 9.5, "kinetic_energy_and_motion": "O 77%, P 17%; turns H₂P₃O₁₀ groups"}, {"frequency_cm-1": 196, "symmetry": "Ag", "allowed_in": "Raman", "gruneisen_parameter": 1.43, "slope_cm-1_per_GPa": 8.2, "kinetic_energy_and_motion": "O 81%, P 16%; bends H₂P₃O₁₀ groups"}, {"frequency_cm-1": 198, "symmetry": "Au", "allowed_in": "infrared", "gruneisen_parameter": 0.7, "slope_cm-1_per_GPa": 4.1, "kinetic_energy_and_motion": "O 66%, P 29%; bends H₂P₃O₁₀ groups"}, {"frequency_cm-1": 212, "symmetry": "Au", "allowed_in": "infrared", "gruneisen_parameter": 1.03, "slope_cm-1_per_GPa": 6.4, "kinetic_energy_and_motion": "O 82%; bends H₂P₃O₁₀ groups"}, {"frequency_cm-1": 212, "symmetry": "Ag", "allowed_in": "Raman", "gruneisen_parameter": 1.25, "slope_cm-1_per_GPa": 7.8, "kinetic_energy_and_motion": "O 72%, P 26%; bends H₂P₃O₁₀ groups"}, {"frequency_cm-1": 221, "symmetry": "Bg", "allowed_in": "Raman", "gruneisen_parameter": 0.7, "slope_cm-1_per_GPa": 4.5, "kinetic_energy_and_motion": "O 66%, P 25%"}, {"frequency_cm-1": 223, "symmetry": "Ag", "allowed_in": "Raman", "gruneisen_parameter": 1.74, "slope_cm-1_per_GPa": 11.4, "kinetic_energy_and_motion": "O 86%"}, {"frequency_cm-1": 236, "symmetry": "Bu", "allowed_in": "infrared", "gruneisen_parameter": 1.84, "slope_cm-1_per_GPa": 12.8, "kinetic_energy_and_motion": "O 76%"}, {"frequency_cm-1": 238, "symmetry": "Au", "allowed_in": "infrared", "gruneisen_parameter": 0.48, "slope_cm-1_per_GPa": 3.4, "kinetic_energy_and_motion": "O 78%; bends H₂P₃O₁₀ groups"}, {"frequency_cm-1": 249, "symmetry": "Au", "allowed_in": "infrared", "gruneisen_parameter": 1.79, "slope_cm-1_per_GPa": 13.1, "kinetic_energy_and_motion": "O 78%"}, {"frequency_cm-1": 253, "symmetry": "Bg", "allowed_in": "Raman", "gruneisen_parameter": 1.83, "slope_cm-1_per_GPa": 13.7, "kinetic_energy_and_motion": "O 76%"}, {"frequency_cm-1": 258, "symmetry": "Ag", "allowed_in": "Raman", "gruneisen_parameter": 1.19, "slope_cm-1_per_GPa": 9.0, "kinetic_energy_and_motion": "O 80%; bends H₂P₃O₁₀ groups"}, {"frequency_cm-1": 259, "symmetry": "Bu", "allowed_in": "infrared", "gruneisen_parameter": 0.65, "slope_cm-1_per_GPa": 5.0, "kinetic_energy_and_motion": "O 85%; bends H₂P₃O₁₀ groups"}, {"frequency_cm-1": 286, "symmetry": "Ag", "allowed_in": "Raman", "gruneisen_parameter": 0.74, "slope_cm-1_per_GPa": 6.3, "kinetic_energy_and_motion": "O 92%; bends H₂P₃O₁₀ groups"}, {"frequency_cm-1": 292, "symmetry": "Bg", "allowed_in": "Raman", "gruneisen_parameter": 2.2, "slope_cm-1_per_GPa": 19.0, "kinetic_energy_and_motion": "O 58%, H 34%"}, {"frequency_cm-1": 298, "symmetry": "Au", "allowed_in": "infrared", "gruneisen_parameter": 0.37, "slope_cm-1_per_GPa": 3.3, "kinetic_energy_and_motion": "O 72%, Al 15%; bends H₂P₃O₁₀ groups"}, {"frequency_cm-1": 306, "symmetry": "Ag", "allowed_in": "Raman", "gruneisen_parameter": 0.81, "slope_cm-1_per_GPa": 7.3, "kinetic_energy_and_motion": "O 81%, P 18%; bends H₂P₃O₁₀ groups"}, {"frequency_cm-1": 311, "symmetry": "Bg", "allowed_in": "Raman", "gruneisen_parameter": 0.79, "slope_cm-1_per_GPa": 7.3, "kinetic_energy_and_motion": "O 89%; bends H₂P₃O₁₀ groups"}, {"frequency_cm-1": 311, "symmetry": "Bu", "allowed_in": "infrared", "gruneisen_parameter": null, "slope_cm-1_per_GPa": null, "kinetic_energy_and_motion": "O 50%, H 44%"}, {"frequency_cm-1": 314, "symmetry": "Au", "allowed_in": "infrared", "gruneisen_parameter": 0.44, "slope_cm-1_per_GPa": 4.1, "kinetic_energy_and_motion": "O 85%; bends H₂P₃O₁₀ groups"}, {"frequency_cm-1": 317, "symmetry": "Bu", "allowed_in": "infrared", "gruneisen_parameter": null, "slope_cm-1_per_GPa": null, "kinetic_energy_and_motion": "H 49%, O 36%"}, {"frequency_cm-1": 334, "symmetry": "Bu", "allowed_in": "infrared", "gruneisen_parameter": 0.68, "slope_cm-1_per_GPa": 6.7, "kinetic_energy_and_motion": "H 43%, O 29%, Al 21%"}, {"frequency_cm-1": 340, "symmetry": "Ag", "allowed_in": "Raman", "gruneisen_parameter": null, "slope_cm-1_per_GPa": null, "kinetic_energy_and_motion": "O 55%, H 38%; bends H₂P₃O₁₀ groups"}, {"frequency_cm-1": 341, "symmetry": "Bg", "allowed_in": "Raman", "gruneisen_parameter": 0.24, "slope_cm-1_per_GPa": 2.4, "kinetic_energy_and_motion": "O 72%, P 24%; bends H₂P₃O₁₀ groups"}, {"frequency_cm-1": 344, "symmetry": "Bu", "allowed_in": "infrared", "gruneisen_parameter": 1.23, "slope_cm-1_per_GPa": 12.5, "kinetic_energy_and_motion": "O 63%, H 19%"}, {"frequency_cm-1": 350, "symmetry": "Au", "allowed_in": "infrared", "gruneisen_parameter": null, "slope_cm-1_per_GPa": null, "kinetic_energy_and_motion": "H 51%, O 32%, Al 16%"}, {"frequency_cm-1": 356, "symmetry": "Bu", "allowed_in": "infrared", "gruneisen_parameter": 0.28, "slope_cm-1_per_GPa": 3.0, "kinetic_energy_and_motion": "O 85%; bends H₂P₃O₁₀ groups"}, {"frequency_cm-1": 360, "symmetry": "Ag", "allowed_in": "Raman", "gruneisen_parameter": 1.25, "slope_cm-1_per_GPa": 13.3, "kinetic_energy_and_motion": "O 72%, P 15%; bends H₂P₃O₁₀ groups"}, {"frequency_cm-1": 370, "symmetry": "Au", "allowed_in": "infrared", "gruneisen_parameter": 0.59, "slope_cm-1_per_GPa": 6.4, "kinetic_energy_and_motion": "O 59%, Al 26%"}, {"frequency_cm-1": 371, "symmetry": "Bg", "allowed_in": "Raman", "gruneisen_parameter": 1.34, "slope_cm-1_per_GPa": 14.7, "kinetic_energy_and_motion": "O 49%, H 41%"}, {"frequency_cm-1": 378, "symmetry": "Au", "allowed_in": "infrared", "gruneisen_parameter": 0.43, "slope_cm-1_per_GPa": 4.8, "kinetic_energy_and_motion": "O 79%; bends H₂P₃O₁₀ groups"}, {"frequency_cm-1": 380, "symmetry": "Bu", "allowed_in": "infrared", "gruneisen_parameter": 0.72, "slope_cm-1_per_GPa": 8.1, "kinetic_energy_and_motion": "O 43%, Al 35%, P 15%"}, {"frequency_cm-1": 381, "symmetry": "Bg", "allowed_in": "Raman", "gruneisen_parameter": 0.67, "slope_cm-1_per_GPa": 7.6, "kinetic_energy_and_motion": "O 88%; bends H₂P₃O₁₀ groups"}, {"frequency_cm-1": 400, "symmetry": "Ag", "allowed_in": "Raman", "gruneisen_parameter": 1.11, "slope_cm-1_per_GPa": 13.1, "kinetic_energy_and_motion": "O 77%, H 17%; bends H₂P₃O₁₀ groups"}, {"frequency_cm-1": 409, "symmetry": "Au", "allowed_in": "infrared", "gruneisen_parameter": 0.27, "slope_cm-1_per_GPa": 3.2, "kinetic_energy_and_motion": "O 64%, Al 21%; bends H₂P₃O₁₀ groups"}, {"frequency_cm-1": 412, "symmetry": "Bu", "allowed_in": "infrared", "gruneisen_parameter": 0.28, "slope_cm-1_per_GPa": 3.4, "kinetic_energy_and_motion": "O 39%, Al 39%, P 19%"}, {"frequency_cm-1": 415, "symmetry": "Bg", "allowed_in": "Raman", "gruneisen_parameter": null, "slope_cm-1_per_GPa": null, "kinetic_energy_and_motion": "H 68%, O 24%; turns H₂O groups"}, {"frequency_cm-1": 420, "symmetry": "Ag", "allowed_in": "Raman", "gruneisen_parameter": 0.52, "slope_cm-1_per_GPa": 6.5, "kinetic_energy_and_motion": "O 80%, H 18%; bends H₂P₃O₁₀ groups"}, {"frequency_cm-1": 425, "symmetry": "Au", "allowed_in": "infrared", "gruneisen_parameter": 1.08, "slope_cm-1_per_GPa": 13.6, "kinetic_energy_and_motion": "O 42%, Al 31%, H 24%"}, {"frequency_cm-1": 427, "symmetry": "Bu", "allowed_in": "infrared", "gruneisen_parameter": 0.98, "slope_cm-1_per_GPa": 12.4, "kinetic_energy_and_motion": "O 43%, Al 31%, H 20%"}, {"frequency_cm-1": 470, "symmetry": "Bg", "allowed_in": "Raman", "gruneisen_parameter": 0.25, "slope_cm-1_per_GPa": 3.5, "kinetic_energy_and_motion": "O 65%, P 34%; bends H₂P₃O₁₀ groups"}, {"frequency_cm-1": 479, "symmetry": "Ag", "allowed_in": "Raman", "gruneisen_parameter": 0.56, "slope_cm-1_per_GPa": 7.9, "kinetic_energy_and_motion": "H 69%, O 24%; turns H₂O groups"}, {"frequency_cm-1": 480, "symmetry": "Au", "allowed_in": "infrared", "gruneisen_parameter": 0.5, "slope_cm-1_per_GPa": 7.1, "kinetic_energy_and_motion": "O 40%, H 38%"}, {"frequency_cm-1": 488, "symmetry": "Bu", "allowed_in": "infrared", "gruneisen_parameter": 0.11, "slope_cm-1_per_GPa": 1.6, "kinetic_energy_and_motion": "O 66%, P 24%; bends H₂P₃O₁₀ groups"}, {"frequency_cm-1": 500, "symmetry": "Au", "allowed_in": "infrared", "gruneisen_parameter": 0.46, "slope_cm-1_per_GPa": 6.8, "kinetic_energy_and_motion": "O 41%, H 38%"}, {"frequency_cm-1": 509, "symmetry": "Bg", "allowed_in": "Raman", "gruneisen_parameter": 0.11, "slope_cm-1_per_GPa": 1.6, "kinetic_energy_and_motion": "O 61%, P 21%, H 18%; bends H₂P₃O₁₀ groups"}, {"frequency_cm-1": 525, "symmetry": "Bu", "allowed_in": "infrared", "gruneisen_parameter": null, "slope_cm-1_per_GPa": null, "kinetic_energy_and_motion": "H 56%, O 23%; turns H₂O groups"}, {"frequency_cm-1": 528, "symmetry": "Ag", "allowed_in": "Raman", "gruneisen_parameter": 0.32, "slope_cm-1_per_GPa": 5.0, "kinetic_energy_and_motion": "O 71%, P 15%; bends H₂P₃O₁₀ groups"}, {"frequency_cm-1": 534, "symmetry": "Au", "allowed_in": "infrared", "gruneisen_parameter": 0.64, "slope_cm-1_per_GPa": 10.1, "kinetic_energy_and_motion": "O 35%, Al 35%, H 23%"}, {"frequency_cm-1": 544, "symmetry": "Bg", "allowed_in": "Raman", "gruneisen_parameter": 0.38, "slope_cm-1_per_GPa": 6.1, "kinetic_energy_and_motion": "O 74%; bends H₂P₃O₁₀ groups"}, {"frequency_cm-1": 545, "symmetry": "Ag", "allowed_in": "Raman", "gruneisen_parameter": 0.5, "slope_cm-1_per_GPa": 8.0, "kinetic_energy_and_motion": "O 81%; bends H₂P₃O₁₀ groups"}, {"frequency_cm-1": 550, "symmetry": "Bu", "allowed_in": "infrared", "gruneisen_parameter": 0.68, "slope_cm-1_per_GPa": 11.0, "kinetic_energy_and_motion": "O 43%, Al 27%, H 23%; stretches Al–O"}, {"frequency_cm-1": 552, "symmetry": "Au", "allowed_in": "infrared", "gruneisen_parameter": null, "slope_cm-1_per_GPa": null, "kinetic_energy_and_motion": "H 65%, O 26%; turns H₂O groups"}, {"frequency_cm-1": 569, "symmetry": "Ag", "allowed_in": "Raman", "gruneisen_parameter": 0.53, "slope_cm-1_per_GPa": 8.8, "kinetic_energy_and_motion": "O 58%, H 22%, P 21%; bends H₂P₃O₁₀ groups"}, {"frequency_cm-1": 575, "symmetry": "Bg", "allowed_in": "Raman", "gruneisen_parameter": 0.66, "slope_cm-1_per_GPa": 11.2, "kinetic_energy_and_motion": "O 58%, H 29%; bends H₂P₃O₁₀ groups"}, {"frequency_cm-1": 579, "symmetry": "Au", "allowed_in": "infrared", "gruneisen_parameter": 0.33, "slope_cm-1_per_GPa": 5.6, "kinetic_energy_and_motion": "O 71%, H 15%; bends H₂P₃O₁₀ groups"}, {"frequency_cm-1": 586, "symmetry": "Bg", "allowed_in": "Raman", "gruneisen_parameter": null, "slope_cm-1_per_GPa": null, "kinetic_energy_and_motion": "H 49%, O 37%"}, {"frequency_cm-1": 592, "symmetry": "Bu", "allowed_in": "infrared", "gruneisen_parameter": 0.38, "slope_cm-1_per_GPa": 6.6, "kinetic_energy_and_motion": "O 77%; bends H₂P₃O₁₀ groups"}, {"frequency_cm-1": 593, "symmetry": "Ag", "allowed_in": "Raman", "gruneisen_parameter": 0.67, "slope_cm-1_per_GPa": 11.6, "kinetic_energy_and_motion": "O 47%, H 46%"}, {"frequency_cm-1": 611, "symmetry": "Ag", "allowed_in": "Raman", "gruneisen_parameter": null, "slope_cm-1_per_GPa": null, "kinetic_energy_and_motion": "O 45%, H 43%"}, {"frequency_cm-1": 618, "symmetry": "Bu", "allowed_in": "infrared", "gruneisen_parameter": 0.28, "slope_cm-1_per_GPa": 5.1, "kinetic_energy_and_motion": "O 46%, Al 28%, P 21%; bends H₂P₃O₁₀ groups"}, {"frequency_cm-1": 627, "symmetry": "Au", "allowed_in": "infrared", "gruneisen_parameter": 0.39, "slope_cm-1_per_GPa": 7.3, "kinetic_energy_and_motion": "O 51%, P 19%, Al 17%; bends H₂P₃O₁₀ groups"}, {"frequency_cm-1": 632, "symmetry": "Bg", "allowed_in": "Raman", "gruneisen_parameter": 0.22, "slope_cm-1_per_GPa": 4.2, "kinetic_energy_and_motion": "O 76%, P 17%; bends H₂P₃O₁₀ groups"}, {"frequency_cm-1": 646, "symmetry": "Bu", "allowed_in": "infrared", "gruneisen_parameter": 0.26, "slope_cm-1_per_GPa": 5.0, "kinetic_energy_and_motion": "O 54%, P 23%; bends H₂P₃O₁₀ groups"}, {"frequency_cm-1": 647, "symmetry": "Au", "allowed_in": "infrared", "gruneisen_parameter": 0.5, "slope_cm-1_per_GPa": 9.6, "kinetic_energy_and_motion": "O 49%, Al 27%; bends H₂P₃O₁₀ groups"}, {"frequency_cm-1": 713, "symmetry": "Ag", "allowed_in": "Raman", "gruneisen_parameter": 0.01, "slope_cm-1_per_GPa": 0.3, "kinetic_energy_and_motion": "O 52%, P 47%; stretches P–O"}, {"frequency_cm-1": 733, "symmetry": "Au", "allowed_in": "infrared", "gruneisen_parameter": 0.07, "slope_cm-1_per_GPa": 1.6, "kinetic_energy_and_motion": "O 50%, P 42%; stretches P–O"}, {"frequency_cm-1": 770, "symmetry": "Bu", "allowed_in": "infrared", "gruneisen_parameter": 0.09, "slope_cm-1_per_GPa": 2.0, "kinetic_energy_and_motion": "P 55%, O 41%; stretches P–O"}, {"frequency_cm-1": 778, "symmetry": "Bg", "allowed_in": "Raman", "gruneisen_parameter": 0.08, "slope_cm-1_per_GPa": 1.8, "kinetic_energy_and_motion": "P 56%, O 43%; stretches P–O"}, {"frequency_cm-1": 914, "symmetry": "Bu", "allowed_in": "infrared", "gruneisen_parameter": 1.02, "slope_cm-1_per_GPa": 27.6, "kinetic_energy_and_motion": "H 82%; bends H₂P₃O₁₀ groups"}, {"frequency_cm-1": 918, "symmetry": "Bg", "allowed_in": "Raman", "gruneisen_parameter": 0.74, "slope_cm-1_per_GPa": 20.1, "kinetic_energy_and_motion": "H 53%, O 38%; bends H₂P₃O₁₀ groups"}, {"frequency_cm-1": 953, "symmetry": "Bu", "allowed_in": "infrared", "gruneisen_parameter": 0.35, "slope_cm-1_per_GPa": 9.8, "kinetic_energy_and_motion": "O 68%, P 17%; stretches P–O antisymmetrically"}, {"frequency_cm-1": 991, "symmetry": "Ag", "allowed_in": "Raman", "gruneisen_parameter": 0.43, "slope_cm-1_per_GPa": 12.7, "kinetic_energy_and_motion": "O 55%, H 31%; stretches P–O"}, {"frequency_cm-1": 995, "symmetry": "Au", "allowed_in": "infrared", "gruneisen_parameter": 0.95, "slope_cm-1_per_GPa": 27.8, "kinetic_energy_and_motion": "H 87%; bends H₂P₃O₁₀ groups"}, {"frequency_cm-1": 1006, "symmetry": "Bg", "allowed_in": "Raman", "gruneisen_parameter": 0.49, "slope_cm-1_per_GPa": 14.4, "kinetic_energy_and_motion": "O 45%, H 40%; stretches P–O antisymmetrically"}, {"frequency_cm-1": 1012, "symmetry": "Au", "allowed_in": "infrared", "gruneisen_parameter": 0.26, "slope_cm-1_per_GPa": 7.8, "kinetic_energy_and_motion": "O 72%, P 20%; stretches P–O"}, {"frequency_cm-1": 1018, "symmetry": "Ag", "allowed_in": "Raman", "gruneisen_parameter": 0.62, "slope_cm-1_per_GPa": 18.7, "kinetic_energy_and_motion": "H 57%, O 37%; bends H₂P₃O₁₀ groups"}, {"frequency_cm-1": 1031, "symmetry": "Ag", "allowed_in": "Raman", "gruneisen_parameter": 0.22, "slope_cm-1_per_GPa": 6.8, "kinetic_energy_and_motion": "O 77%; stretches P–O"}, {"frequency_cm-1": 1036, "symmetry": "Bu", "allowed_in": "infrared", "gruneisen_parameter": 0.29, "slope_cm-1_per_GPa": 8.9, "kinetic_energy_and_motion": "O 70%, P 27%; stretches P–O"}, {"frequency_cm-1": 1039, "symmetry": "Bg", "allowed_in": "Raman", "gruneisen_parameter": 0.27, "slope_cm-1_per_GPa": 8.3, "kinetic_energy_and_motion": "O 74%, P 24%; stretches P–O"}, {"frequency_cm-1": 1044, "symmetry": "Au", "allowed_in": "infrared", "gruneisen_parameter": 0.12, "slope_cm-1_per_GPa": 3.8, "kinetic_energy_and_motion": "O 82%, P 15%; stretches P–O"}, {"frequency_cm-1": 1121, "symmetry": "Ag", "allowed_in": "Raman", "gruneisen_parameter": 0.2, "slope_cm-1_per_GPa": 6.5, "kinetic_energy_and_motion": "O 75%, P 25%; stretches P–O"}, {"frequency_cm-1": 1131, "symmetry": "Au", "allowed_in": "infrared", "gruneisen_parameter": 0.21, "slope_cm-1_per_GPa": 7.1, "kinetic_energy_and_motion": "O 78%, P 21%; stretches P–O"}, {"frequency_cm-1": 1137, "symmetry": "Bu", "allowed_in": "infrared", "gruneisen_parameter": 0.1, "slope_cm-1_per_GPa": 3.3, "kinetic_energy_and_motion": "O 72%, P 28%; stretches P–O"}, {"frequency_cm-1": 1146, "symmetry": "Bg", "allowed_in": "Raman", "gruneisen_parameter": 0.11, "slope_cm-1_per_GPa": 3.6, "kinetic_energy_and_motion": "O 66%, P 33%; stretches P–O"}, {"frequency_cm-1": 1176, "symmetry": "Au", "allowed_in": "infrared", "gruneisen_parameter": 0.09, "slope_cm-1_per_GPa": 3.0, "kinetic_energy_and_motion": "O 66%, P 30%; stretches P–O symmetrically"}, {"frequency_cm-1": 1180, "symmetry": "Bg", "allowed_in": "Raman", "gruneisen_parameter": 0.08, "slope_cm-1_per_GPa": 2.7, "kinetic_energy_and_motion": "O 58%, P 41%; stretches P–O antisymmetrically"}, {"frequency_cm-1": 1180, "symmetry": "Ag", "allowed_in": "Raman", "gruneisen_parameter": 0.1, "slope_cm-1_per_GPa": 3.5, "kinetic_energy_and_motion": "O 57%, P 41%; stretches P–O antisymmetrically"}, {"frequency_cm-1": 1199, "symmetry": "Ag", "allowed_in": "Raman", "gruneisen_parameter": 0.07, "slope_cm-1_per_GPa": 2.6, "kinetic_energy_and_motion": "O 70%, P 29%; stretches P–O symmetrically"}, {"frequency_cm-1": 1201, "symmetry": "Bu", "allowed_in": "infrared", "gruneisen_parameter": 0.04, "slope_cm-1_per_GPa": 1.4, "kinetic_energy_and_motion": "O 58%, P 41%; stretches P–O antisymmetrically"}, {"frequency_cm-1": 1207, "symmetry": "Au", "allowed_in": "infrared", "gruneisen_parameter": 0.1, "slope_cm-1_per_GPa": 3.6, "kinetic_energy_and_motion": "O 58%, P 40%; stretches P–O antisymmetrically"}, {"frequency_cm-1": 1240, "symmetry": "Bu", "allowed_in": "infrared", "gruneisen_parameter": 0.07, "slope_cm-1_per_GPa": 2.4, "kinetic_energy_and_motion": "O 57%, P 42%; stretches P–O antisymmetrically"}, {"frequency_cm-1": 1296, "symmetry": "Bg", "allowed_in": "Raman", "gruneisen_parameter": 0.07, "slope_cm-1_per_GPa": 2.8, "kinetic_energy_and_motion": "O 58%, P 41%; stretches P–O antisymmetrically"}, {"frequency_cm-1": 1424, "symmetry": "Au", "allowed_in": "infrared", "gruneisen_parameter": 0.62, "slope_cm-1_per_GPa": 26.0, "kinetic_energy_and_motion": "H 93%; bends H₂P₃O₁₀ groups"}, {"frequency_cm-1": 1426, "symmetry": "Bu", "allowed_in": "infrared", "gruneisen_parameter": 0.52, "slope_cm-1_per_GPa": 21.9, "kinetic_energy_and_motion": "H 93%; bends H₂P₃O₁₀ groups"}, {"frequency_cm-1": 1426, "symmetry": "Bg", "allowed_in": "Raman", "gruneisen_parameter": 0.56, "slope_cm-1_per_GPa": 23.5, "kinetic_energy_and_motion": "H 93%; bends H₂P₃O₁₀ groups"}, {"frequency_cm-1": 1426, "symmetry": "Ag", "allowed_in": "Raman", "gruneisen_parameter": 0.65, "slope_cm-1_per_GPa": 27.4, "kinetic_energy_and_motion": "H 93%; bends H₂P₃O₁₀ groups"}, {"frequency_cm-1": 1618, "symmetry": "Bg", "allowed_in": "Raman", "gruneisen_parameter": -0.06, "slope_cm-1_per_GPa": -2.8, "kinetic_energy_and_motion": "H 91%; bends H₂O groups"}, {"frequency_cm-1": 1622, "symmetry": "Bu", "allowed_in": "infrared", "gruneisen_parameter": -0.07, "slope_cm-1_per_GPa": -3.1, "kinetic_energy_and_motion": "H 91%; bends H₂O groups"}, {"frequency_cm-1": 1624, "symmetry": "Ag", "allowed_in": "Raman", "gruneisen_parameter": -0.03, "slope_cm-1_per_GPa": -1.3, "kinetic_energy_and_motion": "H 92%; bends H₂O groups"}, {"frequency_cm-1": 1630, "symmetry": "Au", "allowed_in": "infrared", "gruneisen_parameter": -0.03, "slope_cm-1_per_GPa": -1.2, "kinetic_energy_and_motion": "H 92%; bends H₂O groups"}, {"frequency_cm-1": 2299, "symmetry": "Ag", "allowed_in": "Raman", "gruneisen_parameter": -2.52, "slope_cm-1_per_GPa": -171.1, "kinetic_energy_and_motion": "H 92%; stretches O–H"}, {"frequency_cm-1": 2303, "symmetry": "Bg", "allowed_in": "Raman", "gruneisen_parameter": -2.48, "slope_cm-1_per_GPa": -168.2, "kinetic_energy_and_motion": "H 92%; stretches O–H"}, {"frequency_cm-1": 2308, "symmetry": "Au", "allowed_in": "infrared", "gruneisen_parameter": -2.49, "slope_cm-1_per_GPa": -169.9, "kinetic_energy_and_motion": "H 92%; stretches O–H"}, {"frequency_cm-1": 2315, "symmetry": "Bu", "allowed_in": "infrared", "gruneisen_parameter": -2.45, "slope_cm-1_per_GPa": -167.2, "kinetic_energy_and_motion": "H 92%; stretches O–H"}, {"frequency_cm-1": 3647, "symmetry": "Bu", "allowed_in": "infrared", "gruneisen_parameter": -0.13, "slope_cm-1_per_GPa": -14.1, "kinetic_energy_and_motion": "H 96%; stretches O–H symmetrically"}, {"frequency_cm-1": 3649, "symmetry": "Bg", "allowed_in": "Raman", "gruneisen_parameter": -0.13, "slope_cm-1_per_GPa": -14.0, "kinetic_energy_and_motion": "H 96%; stretches O–H symmetrically"}, {"frequency_cm-1": 3651, "symmetry": "Au", "allowed_in": "infrared", "gruneisen_parameter": -0.12, "slope_cm-1_per_GPa": -13.0, "kinetic_energy_and_motion": "H 96%; stretches O–H symmetrically"}, {"frequency_cm-1": 3652, "symmetry": "Ag", "allowed_in": "Raman", "gruneisen_parameter": -0.12, "slope_cm-1_per_GPa": -13.0, "kinetic_energy_and_motion": "H 96%; stretches O–H symmetrically"}, {"frequency_cm-1": 3717, "symmetry": "Bg", "allowed_in": "Raman", "gruneisen_parameter": -0.2, "slope_cm-1_per_GPa": -22.3, "kinetic_energy_and_motion": "H 92%; stretches O–H antisymmetrically"}, {"frequency_cm-1": 3718, "symmetry": "Bu", "allowed_in": "infrared", "gruneisen_parameter": -0.2, "slope_cm-1_per_GPa": -22.2, "kinetic_energy_and_motion": "H 92%; stretches O–H antisymmetrically"}, {"frequency_cm-1": 3721, "symmetry": "Au", "allowed_in": "infrared", "gruneisen_parameter": -0.2, "slope_cm-1_per_GPa": -21.6, "kinetic_energy_and_motion": "H 92%; stretches O–H antisymmetrically"}, {"frequency_cm-1": 3722, "symmetry": "Ag", "allowed_in": "Raman", "gruneisen_parameter": -0.2, "slope_cm-1_per_GPa": -21.4, "kinetic_energy_and_motion": "H 92%; stretches O–H antisymmetrically"}], "bulk_modulus_GPa": 34, "percent_change_of_axes_for_1_percent_of_volume": {"a": 0.57, "b": 0.26, "c": 0.15}}, "ground_state": {"method": "r²SCAN+rVV10", "program": "dft", "energy_above_hull_meV_per_atom": 9, "magnetic_order": "none"}, "notes_on_the_results": {"notes": ["The lines at 311, 317, 340, 350, 415, 525, 552, 586 and 611 cm⁻¹ move too unevenly on the two sides to have a single slope. Squeezing and stretching give Grüneisen parameters of 2.88 and 1.31 at 311 cm⁻¹; 1.95 and 1.05 at 317 cm⁻¹; 2.13 and 1.02 at 340 cm⁻¹; 3.11 and 1.85 at 350 cm⁻¹; 1.58 and 0.79 at 415 cm⁻¹; 0.81 and 0.37 at 525 cm⁻¹; 1.24 and 0.65 at 552 cm⁻¹; 0.68 and 0.31 at 586 cm⁻¹; 0.66 and 0.35 at 611 cm⁻¹. Any other figure for such a line is the mean of the two sides', and counts as no value.", "Its harmonic spectrum, by frozen waves, leaves it unsettled whether any mode is imaginary. The lowest came out at 11i cm⁻¹ at q = (1/3, 0, 0).", "The remaining notes are on the crystal's structure and ground state.", "The crystal lies 9 meV per atom above another structure of this formula, one built by analogy with a form of ScH₆P₃O₁₂, in space group R3c."]}, "run_times": {"this_property": ["r²SCAN+rVV10 relaxation in a fixed cell, 9 runs (44 atoms, 96 k-points): from 19 s (1 step) to 65 s (8 steps) on 16 vCPUs (AMD EPYC), summing to 5.8 min.", "r²SCAN+rVV10 finite-difference Γ-point phonons with their ground state, 3 runs (44 atoms, 24 k-points): 3.1 to 9.0 min each on 16 vCPUs, summing to 21 min.", "Together these used 7.1 vCPU-hours."]}}